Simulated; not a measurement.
{"formula": "YFe2Al10", "space_group": "Cmcm", "property": "dilute substitutional solute", "of": {"solute": "Si"}, "method": {"name": "r²SCAN supercell, relaxed in a fixed cell and corrected for its strain", "program": "dft", "known_error": "In pure non-magnetic metals, plain r²SCAN missed 22 measured heats of solution by 0.13 eV on average and up to 0.5, 32 changes of volume by 0.6 Å³ and up to 3.8, with transition metals' the worst, and 18 bindings with a vacancy by 0.07 eV and up to 0.2, and all three heats at saturation were 0.3 to 0.7 eV too high; no compound was checked; no magnet was checked in this functional."}, "notes": ["One atom of Si took the place of one of Al or Fe or Y in an antiferromagnetic supercell of 104 atoms that repeats every 12.6 Å, and the atoms were relaxed in the fixed cell. Each of seven unlike sites was calculated.", "An element's sites are numbered in the order in which the structure lists them."], "caution": "Some of these results are doubtful; see the notes after them.", "structure": {"cell": {"a": 8.882, "b": 10.086, "c": 8.914}, "sites": [["Y", "4c", 0, 0.1251, 0.25], ["Fe", "8d", 0.25, 0.25, 0], ["Al", "8e", 0.2275, 0, 0], ["Al", "8f", 0, 0.1596, 0.5973], ["Al", "8f", 0, 0.3755, 0.0506], ["Al", "8g", 0.1506, 0.6288, 0.25], ["Al", "8g", 0.228, 0.3603, 0.25]], "relaxed_in": "r²SCAN", "starting_structure": "a calculated one from the Materials Project"}, "values": {"replaces": "Al", "site": ["Al", "8g", 0.228, 0.3603, 0.25], "heat_of_solution_from_its_element_eV": -0.03, "chemical_potential_of_the_replaced_atom_for_that_heat_from_its_element_eV": -0.11, "heat_of_solution_at_saturation_eV": 0.11, "change_of_volume_Å3_per_solute_atom": -5.0}, "ground_state": {"method": "r²SCAN", "program": "dft", "energy_above_hull_meV_per_atom": 0, "magnetic_order": "antiferromagnetic"}, "notes_on_the_results": {"notes": ["Its heat of solution on Al5 is −0.03 eV, counted from Si (space group Fd-3m), so dissolving it gives off heat. That is for the growth of the host that favours the solute most, with a chemical potential, counted from the element at 0 K, of −0.11 eV for Al, in equilibrium with solid YAl₃ from the Materials Project and solid YFe₃Al₉ from the Materials Project. The heat would be 0.03 eV on Al2, 0.05 eV on Al3, 0.14 eV on Al4, 0.30 eV on Al1, 1.07 eV on Fe and 1.94 eV on Y, in the growth that favours each. So those differences needn't be site preferences. The Si prefers the site of Al5 to that of Fe by 1.50 eV where the host is grown poorest in Al, the site of Al5 to that of Fe by 0.99 eV where it is poorest in Fe, and the site of Al5 to that of Fe by 1.09 eV where it is poorest in Y. At saturation the heat on Al5 is 0.11 eV, with chemical potentials, counted from the elements at 0 K, of −0.05 eV for Si and −0.02 eV for Al, in equilibrium with solid Fe₃Al₉Si (structure by analogy), solid YAl₂Si₂ from the Materials Project and solid YAlSi from the Materials Project. That heat depends on how stable solid Fe₃Al₉Si really is, for which only a predicted structure was used. The higher the heat at saturation, the less dissolves.", "With the Si on Al5, relaxing moves the nearest atoms: 2 Fe by 0.08 Å inwards; 8 Al by 0.02 Å inwards on average. The Si ends 0.10 Å off the site, and as nearest neighbours has 2 Fe at 2.40 Å and 8 Al at 2.54 to 2.85 Å. By the cell's stress and the host's bulk modulus, each atom of Si would shrink the crystal by 5.0 Å³, or 33% of a mean atom's volume. The Si has next to no moment.", "On Al2 the Si would change the volume by −4.9 Å³, and has 2 Fe at 2.47 Å and 8 Al at 2.51 to 2.85 Å. On Al3 it would change the volume by −4.1 Å³, and has 8 Al at 2.47 to 2.98 Å and 2 Fe at 2.49 Å. On Al4 it would change the volume by −4.3 Å³, and has 9 Al at 2.50 to 3.05 Å, 2 Fe at 2.57 Å and 1 Y at 3.04 Å. On Al1 it would change the volume by −4.0 Å³, and has 2 Fe at 2.42 Å and 8 Al at 2.66 to 2.82 Å. On Y it would change the volume by −1.5 Å³, ends 0.84 Å off the site, and has 4 Al at 2.52 to 2.72 Å and 2 Fe at 2.75 Å.", "With the Si on Fe, a check fails. It changes the moments of atoms over 5.0 Å away by up to 0.7 μB, so the supercell has left the crystal's magnetic state. That bears only on a much dearer site's figure.", "No site between the atoms was calculated. Each cell was relaxed again after the Si had been pushed 0.3 Å off its place, so that no symmetry could hold it. That lowered the cell's energy by 0.19 eV for the lone Si on Y, and the results above are for that form. A lower form may still have been missed. Zero-point motion and the entropy of vibrations are left out.", "The remaining notes are on the crystal's structure and ground state.", "Only some starts reach its moments, and DFT often gives such a metal moments that the real one lacks, so this one's may not be real."]}, "run_times": {"this_property": ["Choice of a supercell: 2 s on 16 vCPUs (AMD EPYC).", "r²SCAN single point, 6 runs (spin-polarised): from 2.4 min (52 atoms, 250 k-points) to 25 min (104 atoms, 5×5×5 k-mesh) on 16 vCPUs (AMD EPYC), summing to 65 min.", "r²SCAN single point, 5 runs (104 atoms, 5×5×5 k-mesh, spin-polarised): 11 to 12 min each on 32 vCPUs (AMD EPYC), summing to 56 min.", "r²SCAN relaxation in a fixed cell, 22 runs (104 atoms, 16 k-points, spin-polarised): from 2.4 min (4 steps) to 5.8 min (7 steps) on 16 vCPUs (AMD EPYC), summing to 87 min.", "Together these used 71 vCPU-hours.", "Its runs, timed or not, include those on the perfect crystal, but not any shared ones behind its elements' energies and its competing phases."]}}